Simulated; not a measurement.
{"formula": "Fe3O2F2", "space_group": "Pmma", "property": "refractive index and optical absorption", "method": {"name": "r²SCAN+U by independent particles, moved to HSE06's gap, without excitons, local fields, phonons or spin–orbit coupling", "program": "dft", "known_error": "We have no test on magnets, and in our tests on 54 other crystals with direct gaps over 1.2 eV, it missed the refractive index measured below the gap by 3% on average."}, "notes": ["In a magnet one shift for all transitions is crude, and those within an ion's own shell, which colour many such crystals, are missing. Its magnetic order, with its orbitals, has less symmetry than the given structure, and so adds to any difference between polarisations. Domains, or warmth, would average that part out.", "The onsets share the error of HSE06's gap. In our tests on 44 magnetic insulators of 3d metals, HSE06 missed the measured gap, mostly an edge of absorption, by 0.7 eV on average, and was usually too wide.", "The remaining notes are on the crystal's structure and ground state.", "In our tests on oxides, the gap in r²SCAN with a U missed measured ones by 0.5 eV on average, and was about as often too wide as too narrow.", "r²SCAN+U can choose the wrong magnetic order, or give one to a crystal that really has none."], "caution": "Some of these results are doubtful; see the notes after them.", "values": {"refractive_index_at_long_wavelengths": 1.86, "electronic_permittivity": 3.45, "refractive_index_at_589_nm": 1.92, "refractive_index_at_589_nm_by_polarisation": {"along a": 1.98, "along b": 1.89, "along c": 1.91}, "birefringence_at_long_wavelengths": 0.067, "birefringence_at_589_nm": 0.095, "abbe_number": null, "onset_of_direct_absorption_at_1_per_μm_eV": 2.72, "onset_above_band_gap_eV": 0.9, "onset_of_direct_absorption_at_10_per_μm_eV": 4.57, "direct_absorption_at_589_nm_per_μm": 0, "efficiency_of_an_ideal_solar_cell_0.5_μm_thick_by_direct_absorption_percent": 7.6}, "structure": {"cell": {"a": 6.291, "b": 3.193, "c": 8.355}, "sites": [["Fe", "2a", 0, 0, 0], ["Fe", "2e", 0.25, 0, 0.3183], ["Fe", "2f", 0.25, 0.5, 0.7296], ["O", "4i", 0.0349, 0, 0.7683], ["F", "2f", 0.25, 0.5, 0.0172], ["F", "2f", 0.25, 0.5, 0.4783]], "relaxed_in": "r²SCAN+U (U = 2.5 eV on Fe)", "starting_structure": "a calculated one from the Materials Project"}, "ground_state": {"method": "r²SCAN+U", "program": "dft", "energy_above_hull_meV_per_atom": 57, "magnetic_order": "ferrimagnetic"}, "notes_on_the_results": {"notes": ["Every transition is moved up by 0.64 eV, which makes the least direct gap 2.14 eV, as in HSE06. The band gap in HSE06 is 1.82 eV, and without a phonon or the flip of a spin nothing is absorbed between the two.", "The transition across r²SCAN+U's least direct gap, at Γ, is weak: its Kane energy 2|p|²/m is 0.09 eV, as a mean over polarisations (0.21 along a, 0.00 along b and 0.07 along c). The first transition at that point whose mean Kane energy is 1 eV or more lies 2.48 eV higher.", "Direct absorption that is under 1 per μm, but can still matter in a thick piece, begins at the least direct gap of 2.14 eV.", "Some polarisation reaches 1 per μm at 2.46 eV, and at 3.19 eV all of them do, a spread of 0.74 eV. By axis, it is first reached at 2.64 eV along a, 2.83 eV along b and 2.66 eV along c.", "Up to 9 eV, the mean ε₂, smoothed by 0.1 eV, has peaks of 2.5 at 6.6 eV and 2.6 at 8.1 eV.", "The mean index rises by 0.0588 from 656 to 486 nm, for an Abbe number of 15.7, which doesn't count, since the crystal absorbs at or near those wavelengths.", "Sunlight (AM1.5G) offers 19.1 mA/cm² above the band gap of 1.82 eV, of which a film 500 nm thick on a mirror, with no reflection at its front, absorbs 5.6 by direct transitions. With only the radiative loss of a perfect absorber with that gap, a film's efficiency would be 7.6%.", "The order of its spins splits polarisations that the given structure makes alike, so the spread of the onsets is unsure, and the birefringence may owe something to that order.", "The remaining notes are on the crystal's structure and ground state.", "Another structure of this formula, one from the Materials Project in space group P2_1/c, lies 12 meV per atom below the crystal.", "The lowest calculated mixture of competing phases rests on the fitted energy of Fe, with which that metal's compounds are usually off by 0.1 eV for each of its atoms, and seldom by over 0.3. Alloys and other metal-rich compounds of Fe are left out in r²SCAN+U, and one of them might lower the mixture.", "In its magnetic order, a distortion strains the crystal by up to 0.3% and shifts atoms by up to 0.02 Å, which is averaged out in the structure that is given."]}, "run_times": {"this_property": ["HSE06 single point with band energies, 2 runs (14 atoms, 48 k-points, bands at 5 k-points, spin-polarised): 29 to 44 s each on 16 vCPUs (AMD EPYC).", "PBEsol+U single point, 2 runs (14 atoms, 18 k-points, spin-polarised): 6 to 8 s each on 4 vCPUs (AMD EPYC).", "PBEsol+U search for the lowest filling of the orbitals (14 atoms, 18 k-points, spin-polarised, light settings): 1.9 min on 4 vCPUs (AMD EPYC).", "r²SCAN+U single point with independent-particle optics (14 atoms, 240 k-points, 120-point k-mesh for the optics, 143 bands, k·p interpolation between the k-points, spin-polarised): 45 s on 16 vCPUs (AMD EPYC).", "r²SCAN+U single point with independent-particle optics (14 atoms, 240 k-points, 1 k-point for the optics, 50 empty bands, spin-polarised): 35 s on 16 vCPUs (AMD EPYC).", "Together these used 49 vCPU-minutes."]}}